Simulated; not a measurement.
{"material": "amorphous B₇₀Si₂₂Na₈ oxide", "family": "silicate glasses and oxynitrides", "design": {"base": "B", "second": "Si", "second_percent": 22, "third": "Na", "third_percent": 8, "fourth": null, "fourth_percent": 0, "nitrogen": 0}, "nominal_atomic_percent": {"B": 27.67, "Na": 3.16, "O": 60.47, "Si": 8.7}, "method": "One cell of this glass, which learned potentials quenched from the melt and DFT then relaxed. One cell's values scatter about the glass's. Springs kept the hot anions from pairing. So fast a quench leaves more disorder than a real glass has, and the composition may really crystallise or unmix. VASP then calculated the cells in r²SCAN+rVV10 at one k-point, without spin. A learned potential proposes how the ions follow a strain or a field, and directions in which it slides are pinned. That can leave one cell's modulus a fifth too high. The moduli are Voigt's averages, an upper bound. Neighbours are counted within 1.32 times the cation's usual distance to its three nearest anions, and their means are over the cations. The mean bond length averages each kind of bond's median. The formation energy is from the elements' crystals and molecules, with no correction. The electrons' responses are plain r²SCAN's. The spectrum is of independent electrons on a finer mesh, with the empty bands raised by HSE06's shift. Tauc's line is fitted where α is 30,000 to 200,000 per cm, and no gap is given where it ends well below the cells' lowest transitions. The index is at 633 nm, from ε∞ in a finite field, with that spectrum's dispersion.", "check_against_measurements": {"summary": "Against measurements on dense films and bulk glasses of oxides and oxynitrides, this method's mean error, and its root-mean-square error in a change, were: density 1% low and 5% (45 cases); Young's modulus 18% low and 21% (29 cases); index 1% high and 3% (34 cases); dielectric constant κ 3% low and 37% (76 cases); Tauc gap 13% low and 23% (31 cases, and 1 with no value). Over amorphous materials of all sorts, they were 1% high and 2% for 50 bond lengths, and 1% high and 13% for 53 coordination numbers. No formation energy or thermal conductivity was compared.", "properties": {"density": {"bar": "met", "least_change_taken_as_resolved": "12%"}, "Young's modulus": {"bar": "missed, with an error in a change of 21% (23% among films), against a bar of 11% and 64% for predicting no change", "least_change_taken_as_resolved": "26%"}, "refractive index": {"bar": "missed, with an error in a change of 4.1% among films, against a bar of 3.5% and 19% for predicting no change", "least_change_taken_as_resolved": "7%"}, "dielectric constant κ": {"bar": "missed, with an error in a change of 37% (45% among films), against a bar of 15% and 90% for predicting no change", "least_change_taken_as_resolved": "57%"}, "Tauc gap": {"bar": "missed, with an error in a change of 23%, against a bar of 9% and 39% for predicting no change", "least_change_taken_as_resolved": "26%"}, "mean bond length": {"bar": "missed, with an error in a change of 2.7% among films, against a bar of 2% and 22% for predicting no change", "least_change_taken_as_resolved": "4%"}, "mean coordination number": {"bar": "missed, with an error in a change of 13% (15% among films), against a bar of 10% and 69% for predicting no change", "least_change_taken_as_resolved": "17%"}}}, "atoms_in_the_cell": {"B": 27, "Na": 3, "O": 58, "Si": 8}, "density_g_per_cm3": 2.06, "mean_coordination": 3.447, "mean_bond_length_angstrom": 1.564, "formation_energy_ev_per_atom": -2.613, "static_dielectric_constant": 4.088, "refractive_index": 1.48, "tauc_gap_ev": 7.723, "electronic_dielectric_constant": 2.168, "hse06_gap_between_levels_at_gamma_ev": 6.234, "failures": ["It gave no elastic constants. They came out unstable, which this method's noise can cause."], "structure_from_the_learned_potential": {"cubic_cell_side_angstrom": 10.636, "positions_angstrom": {"B": [[1.584, 4.011, 10.242], [1.771, 7.875, 0.477], [2.626, 9.384, 4.02], [10.218, 5.849, 3.661], [6.349, 7.045, 8.353], [4.19, 7.588, 4.114], [6.812, 9.529, 8.755], [1.436, 10.114, 6.063], [6.327, 2.61, 6.785], [9.478, 1.105, 0.911], [5.114, 7.646, 6.329], [10.127, 8.273, 10.569], [0.98, 4.699, 7.548], [5.289, 0.768, 8.004], [4.068, 0.388, 2.704], [5.473, 4.057, 5.215], [9.138, 10.219, 9.61], [1.671, 2.606, 8.397], [10.029, 4.215, 9.301], [5.136, 4.406, 0.422], [7.591, 4.532, 6.128], [8.129, 2.221, 2.666], [1.087, 1.623, 1.61], [10.583, 1.534, 5.507], [9.043, 6.473, 5.653], [3.116, 5.825, 0.218], [6.565, 7.496, 3.079]], "Na": [[3.916, 4.815, 7.745], [7.52, 1.968, 9.78], [1.669, 7.042, 5.615]], "O": [[9.198, 8.242, 0.946], [0.234, 3.67, 10.246], [6.109, 1.84, 8.023], [3.191, 10.57, 3.687], [5.232, 7.002, 7.521], [1.867, 5.517, 7.083], [3.976, 0.912, 7.665], [6.393, 4.149, 10.55], [4.104, 7.28, 5.47], [1.204, 2.836, 2.209], [2.044, 5.006, 0.395], [5.254, 7.277, 3.363], [1.578, 1.264, 8.552], [2.941, 7.164, 0.392], [9.279, 1.759, 5.798], [9.234, 3.115, 3.025], [5.13, 3.399, 6.364], [10.502, 5.048, 8.34], [1.069, 3.264, 7.401], [8.338, 1.688, 1.277], [8.686, 3.896, 9.382], [8.791, 5.201, 6.019], [9.605, 0.698, 10.217], [6.614, 1.674, 5.702], [2.403, 3.369, 9.348], [5.656, 10.123, 8.389], [3.089, 10.067, 9.675], [9.931, 9.103, 9.513], [0.591, 7.436, 10.602], [6.865, 5.829, 8.644], [8.454, 5.94, 0.124], [7.055, 6.91, 1.964], [8.324, 7.524, 6.162], [4.742, 1.509, 2.939], [10.56, 0.908, 1.731], [5.964, 8.635, 5.953], [0.64, 2.277, 4.615], [8.036, 1.07, 3.546], [8.101, 10.111, 5.622], [0.423, 4.801, 3.802], [1.616, 9.319, 4.938], [2.151, 9.715, 7.174], [0.564, 0.474, 6.131], [7.444, 3.517, 6.988], [6.925, 8.169, 8.851], [9.582, 6.119, 2.498], [4.651, 3.698, 1.459], [4.157, 10.345, 1.499], [10.045, 6.73, 4.734], [7.404, 8.283, 3.808], [3.099, 8.174, 3.541], [2.141, 1.131, 0.895], [6.917, 3.016, 2.649], [7.875, 10.319, 9.096], [4.811, 3.9, 4.033], [6.584, 4.901, 5.242], [4.368, 5.389, 10.461], [1.803, 9.119, 1.059]], "Si": [[8.589, 6.819, 1.454], [2.797, 10.317, 0.606], [0.133, 3.234, 3.395], [5.345, 3.004, 2.779], [7.578, 4.988, 9.824], [7.485, 8.675, 5.38], [2.695, 0.146, 8.282], [7.974, 1.047, 5.139]]}}, "structure_relaxed_by_dft": {"cubic_cell_side_angstrom": 10.685, "positions_angstrom": {"B": [[1.579, 4.013, 10.313], [1.785, 7.9, 0.471], [2.656, 9.44, 4.043], [10.267, 5.876, 3.676], [6.389, 7.071, 8.385], [4.222, 7.621, 4.132], [6.848, 9.574, 8.759], [1.46, 10.183, 6.087], [6.362, 2.633, 6.813], [9.503, 1.111, 0.924], [5.149, 7.655, 6.353], [10.176, 8.299, 10.598], [0.973, 4.714, 7.592], [5.317, 0.78, 8.036], [4.091, 0.401, 2.713], [5.498, 4.079, 5.24], [9.17, 10.262, 9.645], [1.668, 2.613, 8.447], [10.063, 4.227, 9.355], [5.158, 4.406, 0.42], [7.622, 4.569, 6.161], [8.17, 2.247, 2.684], [1.081, 1.618, 1.618], [10.631, 1.553, 5.533], [9.092, 6.518, 5.675], [3.123, 5.83, 0.229], [6.597, 7.535, 3.088]], "Na": [[3.928, 4.83, 7.789], [7.552, 1.976, 9.823], [1.687, 7.079, 5.666]], "O": [[9.244, 8.245, 0.926], [0.222, 3.69, 10.306], [6.15, 1.847, 8.044], [3.225, 10.627, 3.708], [5.272, 7.007, 7.547], [1.866, 5.534, 7.13], [3.994, 0.942, 7.739], [6.409, 4.152, 10.576], [4.135, 7.298, 5.489], [1.205, 2.833, 2.217], [2.046, 5.013, 0.412], [5.289, 7.318, 3.381], [1.588, 1.269, 8.599], [2.949, 7.172, 0.401], [9.321, 1.753, 5.831], [9.286, 3.14, 3.029], [5.152, 3.427, 6.398], [10.546, 5.058, 8.392], [1.062, 3.274, 7.452], [8.367, 1.707, 1.291], [8.718, 3.91, 9.426], [8.813, 5.251, 6.047], [9.617, 0.69, 10.279], [6.655, 1.714, 5.718], [2.39, 3.376, 9.406], [5.687, 10.173, 8.394], [3.094, 10.115, 9.724], [9.967, 9.148, 9.555], [0.605, 7.481, 10.625], [6.914, 5.865, 8.704], [8.482, 5.932, 0.149], [7.093, 6.956, 1.969], [8.384, 7.585, 6.174], [4.786, 1.515, 2.934], [10.591, 0.918, 1.738], [6.002, 8.644, 5.977], [0.626, 2.318, 4.643], [8.088, 1.095, 3.568], [8.098, 10.171, 5.636], [0.431, 4.828, 3.789], [1.645, 9.383, 4.963], [2.18, 9.79, 7.202], [0.588, 0.498, 6.14], [7.473, 3.553, 7.023], [6.955, 8.212, 8.86], [9.606, 6.158, 2.528], [4.693, 3.714, 1.478], [4.162, 10.401, 1.507], [10.11, 6.749, 4.764], [7.438, 8.315, 3.828], [3.135, 8.23, 3.568], [2.13, 1.111, 0.905], [6.957, 3.043, 2.684], [7.912, 10.366, 9.103], [4.847, 3.907, 4.055], [6.608, 4.933, 5.271], [4.374, 5.386, 10.514], [1.821, 9.145, 1.06]], "Si": [[8.627, 6.837, 1.461], [2.804, 10.355, 0.612], [0.138, 3.257, 3.403], [5.382, 3.015, 2.799], [7.608, 4.997, 9.875], [7.519, 8.72, 5.396], [2.712, 0.155, 8.33], [8.009, 1.061, 5.163]]}}, "run_times": ["melt and quench on the learned potential PET-MAD-S 1.6, 6 runs (96 to 100 atoms): 2,977 to 4,267 s each on 4 vCPUs (Intel Xeon).", "r²SCAN+rVV10 relaxation in VASP, 6 runs (96 to 100 atoms): 432 to 1,815 s each on 16 vCPUs (AMD EPYC, Intel Xeon).", "r²SCAN response to a field in VASP, 4 runs (96 to 99 atoms): 671 to 1,429 s each on 16 vCPUs (AMD EPYC, Intel Xeon).", "r²SCAN+rVV10 force constants in VASP, 4 runs (96 to 99 atoms): 733 to 1,466 s each on 16 vCPUs (AMD EPYC, Intel Xeon).", "r²SCAN+rVV10 elastic constants in VASP, 4 runs (96 to 99 atoms): 1,080 to 1,579 s each on 16 vCPUs (AMD EPYC, Intel Xeon).", "HSE06 levels in VASP, 4 runs (96 to 99 atoms): 70 to 166 s each on 16 vCPUs (AMD EPYC, Intel Xeon).", "r²SCAN optical spectrum in VASP, 4 runs (96 to 99 atoms): 365 to 825 s each on 16 vCPUs (AMD EPYC, Intel Xeon).", "r²SCAN+rVV10 elastic constants in VASP, with no result, 2 runs: 1,504 to 2,110 s each on 16 vCPUs (AMD EPYC)."]}